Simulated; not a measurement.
{"formula": "Cu2IBr3", "space_group": "Pm", "property": "relaxed structure and formation energy", "method": {"name": "r²SCAN+rVV10", "program": "dft", "known_error": "On crystals of molecules or chains in our tests, it missed measured formation enthalpies by 0.07 eV per atom and volumes by 3% on average. Its competing phases and elements may have used any of our builds. Put on one zero, their energies agreed within 0.13 meV per atom in nine of ten, but about one magnetic run in fifty ended in another state."}, "notes": ["A learned potential took the relaxation's first steps, and DFT finished it. No distortion of lower symmetry was looked for, except any that an order of spins or orbitals brings, so the crystal may be unstable against one.", "The values with spin–orbit coupling rest on a further run, with no atom moved and the spins started along c. All the others leave it out.", "The hull is built from a list of measured and predicted phases of these elements, in the same method. Most of those were relaxed by a learned potential and then loosely by DFT, which in a few left the potential's cell as it was.", "In our tests the cohesive energies of 22 transition metals missed by 0.4 eV per atom on average, and a compound carries its elements' errors in proportion.", "A label such as Cu1 counts that element's sites, in the structure's order.", "The formation energy is relative to fcc Cu, solid I₂ and solid Br₂.", "Our list of phases has no other structure of this formula, so none was compared.", "r²SCAN binds monovalent Cu in halides too weakly against divalent Cu and the metal, by 0.3 to 0.5 eV for each Cu atom in our tests against measurement. So it makes the real CuCl, CuBr and CuI unstable, and halides with less Cu too stable.", "Its gap is called direct or indirect in the zone of the magnetic cell, which is 4 times as large as the crystal's primitive cell and folds its bands.", "Its band edges weren't searched for again with spin–orbit coupling, so its gap with that may be too wide. Its two gaps alone don't show whether spin–orbit coupling has inverted the bands.", "Without a U, the gap in r²SCAN+rVV10 of a compound with moments on an open d shell can be several times too narrow.", "r²SCAN+rVV10 can choose the wrong magnetic order, or give one to a crystal that really has none."], "structure": {"cell": {"a": 7.239, "b": 3.538, "c": 7.198, "beta": 119.68}, "sites": [["Cu", "1a", 0, 0, 0], ["Cu", "1b", 0.4863, 0.5, 0.4909], ["I", "1a", 0.7422, 0, 0.4827], ["Br", "1a", 0.2649, 0, 0.5043], ["Br", "1b", 0.2306, 0.5, -0.0007], ["Br", "1b", 0.7705, 0.5, 0.0015]], "relaxed_in": "r²SCAN+rVV10", "before_relaxation": {"source": "a calculated one from the Open Quantum Materials Database", "space_group": "Pm", "cell": {"a": 7.026, "b": 3.57, "c": 7.542, "beta": 116.66}, "sites": [["Cu", "1a", 0, 0, 0], ["Cu", "1b", 0.4884, 0.5, 0.4996], ["I", "1a", 0.7502, 0, 0.4923], ["Br", "1a", 0.2587, 0, 0.5062], ["Br", "1b", 0.2379, 0.5, 0.0009], ["Br", "1b", 0.7642, 0.5, 0.0036]]}}, "values": {"formation_energy_eV_per_atom": -0.349, "energy_above_hull_meV_per_atom": 9, "cohesive_energy_eV_per_atom": 2.71, "band_gap_eV": 0.2, "gap_is_direct": true, "least_direct_gap_eV": 0.2, "density_g_per_cm3": 5.12, "volume_Å3_per_atom": 26.69, "magnetic_order": "antiferromagnetic", "kind_of_order_is_decided_in_this_method": true, "net_moment_μB_per_formula_unit": 0.0, "formation_energy_with_spin_orbit_eV_per_atom": -0.346, "band_gap_with_spin_orbit_eV": 0.15, "dimensions_of_bonding": 1, "is_polar": true, "nearest_neighbours_Å": {"Cu–Br": 2.42, "Cu–I": 2.58}, "neighbours": {"Cu1": "5 Br (4 at 2.43 and 1 at 3.16 Å) and 1 I at 3.23 Å [CuBr₅I octahedron, uneven bonds, angles 87 to 93°]", "Cu2": "4 Br (2 at 2.42, 1 at 3.08 and 1 at 3.20 Å) and 2 I at 2.58 Å [CuBr₄I₂ octahedron, uneven bonds, angles 86 to 94°]", "I": "3 Cu (2 at 2.58 and 1 at 3.23 Å, the nearest two 86° apart)", "Br1": "3 Cu (2 at 2.42 and 1 at 3.16 Å, the nearest two 94° apart)", "Br2": "3 Cu (2 at 2.43 and 1 at 3.08 Å, the nearest two 93° apart)", "Br3": "3 Cu (2 at 2.43 and 1 at 3.20 Å, the nearest two 93° apart)"}, "shortest_distances_of_other_pairs_Å": {"Cu–Cu": 3.54}, "lowest_mixture_of_other_formulas": [{"formula": "CuBr2", "space_group": "C2/m", "share_of_atoms": 0.75, "formation_energy_eV_per_atom": -0.422, "structure_is_from": "the Materials Project"}, {"formula": "Cu3I4", "space_group": "P-43m", "share_of_atoms": 0.194, "formation_energy_eV_per_atom": -0.217, "structure_is_from": "OQMD"}, {"formula": "I2", "share_of_atoms": 0.056}], "energy_above_that_mixture_meV_per_atom": 9}, "notes_on_the_results": {"notes": ["Through its 1 I and 5 Br, Cu1 shares edges with 6 Cu. Through its 2 I and 4 Br, Cu2 shares edges with 6 Cu.", "The strongest bonds, judged by their lengths, form chains, and the shortest contact between those is Cu–Br at 3.08 Å.", "In its magnetic order, a distortion shifts atoms by up to 0.03 Å, which is averaged out in the structure that is given. Before that averaging, half of Cu1 has 5 Br (3 at 2.43, 1 at 2.44 and 1 at 3.12 Å) and half has 5 Br (3 at 2.43, 1 at 2.44 and 1 at 3.19 Å); half of Cu2 has 4 Br (2 at 2.41 to 2.43 and 2 at 3.05 to 3.23 Å) and half has 4 Br (2 at 2.41 to 2.43 and 2 at 3.10 to 3.17 Å)."]}, "run_times": {"relaxation_and_ground_state": ["The learned potential PET-MAD, first guess at the structure, which DFT may not use (6 atoms): 15 s on 4 vCPUs (AMD EPYC).", "r²SCAN+rVV10 single point, 16 runs (6 atoms): from 12 s (112 k-points, light settings) to 45 s (120 k-points, spin-polarised, light settings) on 4 vCPUs (Intel Xeon), summing to 7.4 min.", "r²SCAN+rVV10 single point, 17 runs (spin-polarised, light settings): from 5 s (12 atoms, 56 k-points) to 41 s (24 atoms, 32 k-points) on 16 vCPUs, summing to 4.5 min.", "r²SCAN+rVV10 relaxation, 5 runs (spin-polarised): from 14 s (6 atoms, 210 k-points, 8 steps) to 4.1 min (24 atoms, 144 k-points, 4 steps) on 16 vCPUs, summing to 9.0 min.", "r²SCAN+rVV10 single point with band energies, 3 runs (24 atoms, spin-polarised): from 17 s (3×3×3 k-mesh, bands at 13 k-points) to 6.8 min (144 k-points, bands at 154 k-points) on 16 vCPUs, summing to 11 min.", "r²SCAN+rVV10+SOC single point with band energies (24 atoms, 3×3×3 k-mesh, bands at 13 k-points): 1.9 min on 16 vCPUs (Intel Xeon).", "Together these used 7.4 vCPU-hours."]}}